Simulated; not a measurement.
{"formula": "Zn2TeS", "space_group": "Cm", "property": "point defect", "of": {"defect": "Te on S's site", "site": ["S", "2a", 0.921, 0, 0.275]}, "method": {"name": "r²SCAN supercell at one k-point, searched from several starting structures in PBEsol, corrected for its size, and set against HSE06's band edges", "program": "VASP 6.6.1, with our DFT code for the band edges and the permittivity, and pydefect 0.10.1 for the correction"}, "notes": ["An electron that might trap itself beside it wasn't sought. Only the nearest neighbours are listed, so longer bonds may be left out.", "The remaining notes are on the crystal's structure and ground state.", "The gap in r²SCAN is typically 20 to 30% too narrow, by our tests."], "caution": "Some of these results are doubtful; see the notes after them.", "values": {"host_band_gap_eV": 2.1, "stable_charges": [0], "transition_levels": [], "formation_energy_with_fermi_level_at_valence_band_top_eV": {"0": -0.07}, "formation_energy_with_fermi_level_in_mid_gap_eV": -0.07, "growth_for_these_energies": {"favours_the_defect": "most", "chemical_potentials_from_elements_at_0_K_eV": {"Te": 0.0, "S": -0.83}, "in_equilibrium_with": ["the phases into which the crystal would decompose, in its place", "solid ZnS from the Materials Project", "solid ZnTe from the Materials Project"]}}, "structure": {"cell": {"a": 13.464, "b": 4.078, "c": 7.037, "beta": 100.39}, "sites": [["Zn", "2a", 0, 0, 0], ["Zn", "2a", 0.2278, 0, 0.748], ["Zn", "2a", 0.4718, 0, 0.4433], ["Zn", "2a", 0.7437, 0, 0.2031], ["Te", "2a", 0.4256, 0, 0.7915], ["Te", "2a", 0.6692, 0, 0.5256], ["S", "2a", 0.1784, 0, 0.0482], ["S", "2a", 0.921, 0, 0.275]], "relaxed_in": "r²SCAN", "starting_structure": "a calculated one from the Alexandria database"}, "ground_state": {"method": "r²SCAN", "program": "our DFT code", "energy_above_hull_meV_per_atom": 50, "magnetic_order": "none"}, "notes_on_the_results": {"notes": ["Charges from +2 to −2 were calculated, in a supercell of 48 atoms whose images lie 10.7 Å apart. There, at one mean-value k-point, away from Γ, VASP relaxed 16 defect structures with PBEsol, and then, with r²SCAN, the best at each charge that the defect held. A relaxation stops, often at its first step in the second functional, once it is predicted to gain under 4 meV more in the first or 8 meV in the second, and that gain is counted. One that runs out of steps may have up to 50 meV left. The size correction (after Kumagai and Oba) uses a static permittivity of 9.8 to 10.2 by axis. Of two sites it is on the one that is lowest at a charge of 0, by 0.02 eV in PBEsol. Its other charges were started only there, and on another site its levels may differ.", "Aligned by the mean electrostatic potential, HSE06's valence-band top lies 0.29 eV below r²SCAN's, and its conduction-band bottom 0.19 eV above r²SCAN's, whose gap is 1.61 eV with the supercell's settings. These values leave out spin–orbit coupling, which narrows the ground state's gap by 0.10 eV. Unless it is said below, a deep level stays put while those edges move, so its depth changes by that edge's shift.", "The defect is neutral at every Fermi level, with no level in the gap.", "At a charge of 0, it has 4 Zn at 2.58 to 2.62 Å, where S had 4 Zn at 2.35 to 2.39 Å.", "These energies put the crystal 50 meV per atom above its competing phases of other formulas, so it is taken as level with them, which narrows the chemical potentials' range or fixes them.", "No growth is in equilibrium with so unstable a crystal. Its own atoms' chemical potentials are on average 0.05 eV higher than those that are used, and one element's may be many times that, which would shift the formation energies, but not the levels. When neutral it costs about nothing, so it mixes freely with the host."], "on_the_method": {"known_error": "This sort of defect wasn't checked systematically, but donors' levels deeper than 0.1 eV were 0.4 eV from measured ones on average, and anion vacancies' 0.6 eV; formation energies were 0.5 eV off for Schottky and Frenkel pairs, nearly all in halides, and a like calculation of neutral oxygen vacancies was 0.8 eV off."}}, "run_times": {"this_property": ["Our DFT code, r²SCAN single point (8 atoms, 60 k-points): 5 s on 4 vCPUs (Intel Xeon 6975P-C).", "Our DFT code, HSE06 single point with band energies (8 atoms, 64 k-points, bands at 1 k-point): 79 s on 16 vCPUs (AMD EPYC).", "Our DFT code, r²SCAN single point with band energies (8 atoms, 96 k-points, bands at 4 k-points): 18 s on 4 vCPUs (Intel Xeon Platinum 8488C).", "Our DFT code, r²SCAN DFPT Γ-point phonons, permittivity and Born charges with their ground state (8 atoms, 80 k-points, 640-point k-mesh for the density and further k-points of its own for the field's response): 95 s on 16 vCPUs (AMD EPYC).", "pydefect, finite-size charge corrections, 12 runs: 2 to 3 s each on 4 vCPUs (AMD EPYC), summing to 27 s.", "Its runs, timed or not, include those on the perfect crystal, and any on an element, but not those behind its hull of competing phases."]}}